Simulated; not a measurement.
{"material": "R32 Ni₃Se₂(10-11) on Cmcm Y₃Ge₄(001)", "family": "joints between two conductors", "design": {"substrate": "Y3Ge4", "film": "Ni3Se2", "fit": 1}, "method": "One abrupt interface between two stoichiometric slabs in vacuum, at 0 K, with the film strained to the substrate. Indices are on the axes of each space group's standard setting. Each crystal was relaxed beforehand in r²SCAN+rVV10 in VASP. The learned potential PET-MAD ranked its faces and endings, and with D3 chose the arrangement, and but for magnetic metals and some other magnets set the film's thinning and inner displacements and each slab's far face, which DFT holds as they are. r²SCAN+rVV10 in our DFT code (PAW, 480 eV, dipole correction) relaxed up to 6 Å on each side of the interface, and the same atoms of each slab alone, for up to three pairs of endings. The values are those of the pair with the highest work of separation less the cost of its two cuts, which is the potential's less what the bare slabs gain in DFT.", "check_against_measurements": {"summary": "The works were compared with published values for 30 pairs. The 6 pairs of solid elements, whose values rest on estimated surface energies, were 0.27 J/m² off (root mean square), but the 24 of a metal on a carbide, nitride or boride, mostly measured as liquid drops and then raised by 28% (the median by which the solid metals' calculated surface energies exceed their liquids' measured surface tensions), were 1.3 J/m² too high on average, and their differences hardly beat predicting none (1.15 against 1.26 J/m²). The work functions of 41 faces, nearly all of elements, were 0.31 eV off, and 0.11 eV too low on average. Works between other compounds, and the distance, are unchecked. About a fifth of the library was added after this comparison: most of its magnets, ordered alloys and semimetals, every crystal of over 24 atoms, and those with Pr, Nd or a noble gas.", "properties": {"work of separation": {"bar": "missed, with an error in a change of 1.18 J/m², against a bar of 0.45 and 1.44 for predicting no change", "least_change_taken_as_resolved": "1.45 J/m²"}, "contact potential": {"bar": "missed, with an error in a change of 0.41 eV, against a bar of 0.30 and 0.82 for predicting no change", "least_change_taken_as_resolved": "0.45 eV"}}}, "warnings": ["Nothing tests how far the two crystals would react in time, or whether this interface could be grown. Other faces, endings or oxygen contents can give very different values."], "caution": "Some of these results are doubtful; see the notes after them.", "substrate": {"formula": "Y3Ge4", "space_group": "Cmcm", "lattice_lengths_A": [4.066, 10.633, 14.208], "face": "(001)", "cells_in_the_ending": 1, "outer_planes_before_relaxing": "YGe, YGe at 2.2 Å", "on_the_relaxed_bare_face": "each element's outermost atom lies at a depth of 0.0 Å for Ge and 0.0 Å for Y", "bare_work_function_eV": 2.99}, "film": {"formula": "Ni3Se2", "space_group": "R32", "lattice_lengths_A": [5.96, 5.96, 7.173], "face": "(10-11)", "cells_in_the_ending": 1, "outer_planes_before_relaxing": "NiSe, Ni at 1.1 Å, NiSe at 2.1 Å", "on_the_relaxed_bare_face": "each element's outermost atom lies at a depth of 0.0 Å for Se and 0.3 Å for Ni", "note": "The lattice lengths are the unstrained crystal's, and the bare levels the strained film's.", "bare_work_function_eV": 4.65}, "fit": "5 cells of Ni₃Se₂(10-11) on 4 of Y₃Ge₄(001), with [1-10-1] along [100], in 86.5 Å² and 131 atoms; the film is strained by +1.6% and −3.0% in the plane and +0.9% along its normal", "values": {"work_of_separation_J_per_m2": 1.79, "shortest_distance_across_A": 2.32, "contact_potential_eV": 1.66}, "standard_errors": {}, "definitions": {"work_of_separation_J_per_m2": "The energy to part the interface into two relaxed slabs, with the film still strained.", "shortest_distance_across_A": "The shortest distance between an atom of the substrate and one of the film.", "contact_potential_eV": "The film's work function less the substrate's, on the bare faces that join."}, "search": ["the learned potential PET-MAD, with D3's dispersion, relaxed 48 placings of 3 pairs of endings, and has a work of separation of 2.00 J/m² for this one", "Y₃Ge₄ ends, before relaxing and in one cell of its face, in YGe, YGe at 2.2 Å", "Ni₃Se₂ ends, before relaxing and in one cell of its face, in NiSe, Ni at 1.1 Å, NiSe at 2.1 Å", "Ni₃Se₂ is chiral, and the search may have laid it in either hand"], "other_endings": ["in the same DFT with Y₃Ge₄ ending in YGe, Ge at 1.5 Å, YGe at 3.0 Å, which ranks 0.36 J/m² behind: contact potential +0.54 eV and work of separation 1.51 J/m², with a bare work function of 4.11 eV for Y₃Ge₄ and Ni–Ge nearest across (its joined cell's furthest atom, of Ni, moved 0.92 Å)", "in the same DFT with Y₃Ge₄ ending in Ge, YGe at 1.5 Å, which ranks 0.44 J/m² behind: contact potential +0.21 eV and work of separation 1.30 J/m², with a bare work function of 4.44 eV for Y₃Ge₄ and Ni–Ge nearest across (its joined cell's furthest atom, of Y, moved 0.99 Å)"], "bonding": "shortest distance across 2.32 Å (Ni–Ge, the film's atom first); contacts within 1.17 times their covalent radii and 0.7 Å of both atoms' shortest: Ni–Ge 8.1 per nm² at 2.32–2.53 Å, Se–Ge 1.2 per nm² at 2.67 Å, Ni–Y 6.9 per nm² at 2.77–3.20 Å, Se–Y 8.1 per nm² at 2.79–3.05 Å", "structure": {"cell_A": [[4.066, 0.0, 0.0], [0.0, 21.267, 0.0], [0.0, 0.0, 40.32]], "symbols": "Ge Y Ge Y Ge Ge Y Ge Y Ge Y Ge Ge Y Ge Y Ge Y Ge Ge Y Ge Y Ge Y Ge Ge Y Ge Y Ge Y Ge Ge Y Ge Y Ge Y Ge Ge Y Ge Y Ge Y Ge Ge Y Ge Y Ge Y Ge Ge Y Se Ni Ni Ni Se Se Ni Ni Ni Se Se Ni Ni Ni Se Se Ni Ni Ni Se Se Ni Ni Ni Se Se Ni Ni Ni Se Se Ni Ni Ni Se Se Ni Ni Ni Se Se Ni Ni Ni Se Se Ni Ni Ni Se Se Ni Ni Ni Se Se Ni Ni Ni Se Se Ni Ni Ni Se Se Ni Ni Ni Se Se Ni Ni Ni Se", "substrate_atoms": 56, "positions_from_the_learned_potential_A": [[0.0, 10.05, 7.43], [2.03, 12.39, 8.53], [4.06, 14.69, 8.77], [2.03, 15.45, 10.79], [0.0, 13.0, 10.69], [0.0, 14.67, 12.75], [2.03, 12.44, 12.92], [0.0, 10.63, 14.29], [4.04, 14.16, 15.67], [2.01, 11.94, 15.88], [4.03, 11.21, 17.89], [1.97, 13.62, 17.9], [1.95, 12.02, 19.88], [3.96, 14.27, 20.09], [2.03, 15.37, 7.43], [0.0, 17.7, 8.53], [2.03, 20.0, 8.77], [4.07, 20.77, 10.79], [2.04, 18.32, 10.69], [2.03, 19.99, 12.75], [4.07, 17.75, 12.92], [2.03, 15.95, 14.29], [2.01, 19.5, 15.65], [4.02, 17.27, 15.81], [1.96, 16.52, 17.76], [4.0, 18.99, 17.85], [3.96, 17.23, 19.63], [1.9, 19.54, 20.18], [0.0, 20.69, 7.43], [2.03, 1.75, 8.53], [4.06, 4.05, 8.77], [2.03, 4.82, 10.79], [0.0, 2.37, 10.69], [0.0, 4.04, 12.75], [2.03, 1.8, 12.92], [0.0, 0.0, 14.29], [0.02, 3.56, 15.68], [2.05, 1.34, 15.82], [0.03, 0.55, 17.75], [2.09, 2.92, 17.91], [2.12, 1.16, 19.72], [0.16, 3.26, 20.32], [2.03, 4.74, 7.43], [0.0, 7.07, 8.53], [2.03, 9.37, 8.77], [4.07, 10.13, 10.79], [2.04, 7.68, 10.69], [2.03, 9.36, 12.75], [4.07, 7.12, 12.92], [2.03, 5.32, 14.29], [2.05, 8.85, 15.72], [0.04, 6.63, 15.89], [2.12, 5.8, 17.87], [0.05, 8.26, 17.95], [0.15, 6.17, 19.89], [2.1, 8.75, 20.04], [1.54, 10.11, 32.89], [0.67, 12.22, 32.55], [3.58, 10.15, 31.7], [1.56, 13.46, 30.6], [3.55, 12.27, 30.58], [1.62, 10.28, 28.56], [0.57, 12.39, 28.51], [3.64, 10.25, 27.45], [1.63, 13.47, 26.44], [3.63, 12.35, 26.4], [1.66, 10.28, 24.46], [0.72, 12.41, 24.37], [3.67, 10.3, 23.39], [2.2, 7.44, 22.66], [3.82, 12.26, 22.27], [1.54, 14.36, 32.89], [0.67, 16.48, 32.55], [3.58, 14.41, 31.7], [1.56, 17.71, 30.6], [3.55, 16.53, 30.58], [1.62, 14.54, 28.56], [0.57, 16.65, 28.51], [3.64, 14.5, 27.45], [1.61, 17.72, 26.41], [3.62, 16.59, 26.39], [1.78, 14.52, 24.33], [0.69, 16.6, 24.35], [3.81, 14.41, 23.18], [1.79, 13.3, 22.05], [3.94, 16.5, 22.19], [1.54, 18.61, 32.89], [0.67, 20.73, 32.55], [3.58, 18.66, 31.7], [1.56, 0.7, 30.6], [3.55, 20.78, 30.58], [1.62, 18.79, 28.56], [0.57, 20.9, 28.51], [3.64, 18.76, 27.45], [1.6, 0.68, 26.38], [3.63, 20.84, 26.35], [1.72, 18.73, 24.31], [0.64, 20.83, 24.21], [3.75, 18.68, 23.14], [1.91, 16.78, 20.82], [3.8, 20.75, 22.01], [1.54, 1.6, 32.89], [0.67, 3.72, 32.55], [3.58, 1.65, 31.7], [1.56, 4.95, 30.6], [3.55, 3.77, 30.58], [1.62, 1.78, 28.56], [0.57, 3.89, 28.51], [3.64, 1.74, 27.45], [1.61, 4.95, 26.37], [3.65, 3.82, 26.31], [1.65, 1.7, 24.26], [0.75, 3.94, 24.08], [3.71, 1.78, 23.07], [1.73, 0.74, 22.0], [2.84, 4.05, 22.61], [1.54, 5.85, 32.89], [0.67, 7.97, 32.55], [3.58, 5.9, 31.7], [1.56, 9.21, 30.6], [3.55, 8.02, 30.58], [1.62, 6.03, 28.56], [0.57, 8.14, 28.51], [3.64, 6.0, 27.45], [1.56, 9.21, 26.47], [3.55, 8.08, 26.44], [1.43, 6.17, 24.43], [0.43, 8.2, 24.36], [0.13, 5.97, 22.37], [2.19, 5.68, 20.88], [0.07, 8.51, 22.02]], "relaxed_positions_A": [[0.0, 10.05, 7.43], [2.03, 12.39, 8.53], [4.06, 14.69, 8.77], [2.03, 15.45, 10.79], [0.0, 13.0, 10.69], [0.0, 14.67, 12.75], [2.03, 12.44, 12.92], [0.0, 10.63, 14.29], [4.04, 14.14, 15.66], [2.0, 11.91, 15.88], [4.02, 11.17, 17.87], [1.96, 13.57, 17.9], [1.93, 12.01, 19.87], [3.96, 14.27, 20.09], [2.03, 15.37, 7.43], [0.0, 17.7, 8.53], [2.03, 20.0, 8.77], [4.07, 20.77, 10.79], [2.04, 18.32, 10.69], [2.03, 19.99, 12.75], [4.07, 17.75, 12.92], [2.03, 15.95, 14.29], [2.01, 19.45, 15.65], [4.03, 17.23, 15.81], [1.96, 16.49, 17.79], [3.99, 18.93, 17.86], [3.95, 17.24, 19.65], [1.89, 19.56, 20.21], [0.0, 20.69, 7.43], [2.03, 1.75, 8.53], [4.06, 4.05, 8.77], [2.03, 4.82, 10.79], [0.0, 2.37, 10.69], [0.0, 4.04, 12.75], [2.03, 1.8, 12.92], [0.0, 0.0, 14.29], [0.02, 3.51, 15.67], [2.05, 1.29, 15.83], [0.03, 0.5, 17.74], [2.09, 2.87, 17.9], [2.12, 1.16, 19.73], [0.17, 3.26, 20.28], [2.03, 4.74, 7.43], [0.0, 7.07, 8.53], [2.03, 9.37, 8.77], [4.07, 10.13, 10.79], [2.04, 7.68, 10.69], [2.03, 9.36, 12.75], [4.07, 7.12, 12.92], [2.03, 5.32, 14.29], [2.05, 8.81, 15.71], [0.03, 6.58, 15.87], [2.11, 5.77, 17.86], [0.06, 8.21, 17.98], [0.12, 6.17, 19.88], [2.09, 8.72, 20.06], [1.56, 10.05, 32.9], [0.69, 12.17, 32.57], [3.6, 10.1, 31.72], [1.58, 13.41, 30.62], [3.57, 12.22, 30.6], [1.64, 10.23, 28.58], [0.59, 12.34, 28.52], [3.66, 10.2, 27.47], [1.63, 13.44, 26.45], [3.64, 12.31, 26.42], [1.7, 10.28, 24.51], [0.74, 12.39, 24.38], [3.73, 10.28, 23.47], [2.18, 7.44, 22.7], [3.81, 12.21, 22.32], [1.56, 14.31, 32.9], [0.69, 16.42, 32.57], [3.6, 14.35, 31.72], [1.58, 17.66, 30.62], [3.57, 16.47, 30.6], [1.64, 14.48, 28.58], [0.59, 16.59, 28.52], [3.66, 14.45, 27.47], [1.62, 17.68, 26.42], [3.64, 16.55, 26.41], [1.77, 14.49, 24.34], [0.7, 16.59, 24.35], [3.79, 14.38, 23.18], [1.78, 13.22, 22.02], [3.9, 16.45, 22.21], [1.56, 18.56, 32.9], [0.69, 20.68, 32.57], [3.6, 18.61, 31.72], [1.58, 0.65, 30.62], [3.57, 20.73, 30.6], [1.64, 18.73, 28.58], [0.59, 20.84, 28.52], [3.66, 18.7, 27.47], [1.61, 0.63, 26.41], [3.65, 20.79, 26.36], [1.75, 18.7, 24.29], [0.67, 20.81, 24.22], [3.79, 18.64, 23.1], [1.89, 16.88, 20.9], [3.83, 20.75, 22.04], [1.56, 1.55, 32.9], [0.69, 3.66, 32.57], [3.6, 1.59, 31.72], [1.58, 4.9, 30.62], [3.57, 3.71, 30.6], [1.64, 1.72, 28.58], [0.59, 3.83, 28.52], [3.66, 1.69, 27.47], [1.64, 4.91, 26.4], [3.68, 3.77, 26.33], [1.68, 1.67, 24.29], [0.8, 3.91, 24.07], [3.76, 1.81, 23.09], [1.76, 0.75, 22.02], [2.86, 4.04, 22.58], [1.56, 5.8, 32.9], [0.69, 7.92, 32.57], [3.6, 5.84, 31.72], [1.58, 9.15, 30.62], [3.57, 7.97, 30.6], [1.64, 5.97, 28.58], [0.59, 8.08, 28.52], [3.66, 5.94, 27.47], [1.56, 9.16, 26.49], [3.56, 8.04, 26.46], [1.45, 6.13, 24.43], [0.49, 8.17, 24.39], [0.11, 6.01, 22.4], [2.16, 5.71, 20.92], [0.08, 8.5, 22.07]], "largest_force_eV_per_A": 0.018}, "notes_on_the_results": {"warnings": ["The joined cell has rearranged, moving an atom of Ni in Ni₃Se₂ by 1.9 Å, and another search could end elsewhere.", "The crystals have begun to react or mix, and the values include that. These atoms have lost at least half of their shortest bonds to their own crystal, and are bonded to the other: 1 Ni of Ni₃Se₂ (from Ni to Ge)."]}, "run_times": ["structure search with the learned potential PET-MAD and D3 (131 atoms): 322 s on 16 vCPUs (AMD EPYC).", "r²SCAN+rVV10 relaxation of a slab in our DFT code, 7 runs (56 to 131 atoms): 70 to 1,421 s each on 16 vCPUs (AMD EPYC, Intel Xeon).", "r²SCAN+rVV10 single point of a slab in our DFT code, 7 runs (56 to 131 atoms): 68 to 412 s each on 16 vCPUs (AMD EPYC)."]}